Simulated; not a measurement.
{"formula": "Sr2UO5", "space_group": "P2_1/c", "property": "Bader charges", "method": {"name": "r²SCAN, with Bader's analysis of the density", "program": "our DFT code", "known_error": "In our tests on over 100 crystals, our DFT code's and VASP's mean charges of an element differed by 0.01 e in the median, and by about 0.3 e at most, in perchlorates, where our DFT code's match a calculation with all the electrons."}, "notes": ["Sites are numbered by element in the order of the structure's list, and are given only where an element's atoms differ by 0.05 e or more.", "A Bader charge is not an oxidation state: in a salt it's usually smaller, and in an alloy it also counts how the atoms share the space.", "Our own script averages the atoms' charges, and gives any maximum of the density on a bond between two like atoms of a non-metal or metalloid to those atoms.", "The values leave out spin–orbit coupling.", "The remaining notes are on the crystal's structure and ground state.", "Where empty 5f levels set the gap, that in r²SCAN can be far narrower than a hybrid functional's, and we haven't tested it against measurement.", "With spin–orbit coupling a gap in r²SCAN is usually too narrow, so it needn't be nearer the real one than the gap without."], "structure": {"cell": {"a": 8.1, "b": 5.678, "c": 11.928, "beta": 108.52}, "sites": [["Sr", "4e", 0.1566, 0.0689, 0.3186], ["Sr", "4e", 0.339, -0.0011, 0.6377], ["U", "2a", 0, 0, 0], ["U", "2b", 0.5, 0, 0], ["O", "4e", 0.0184, 0.2401, 0.6207], ["O", "4e", 0.1081, 0.7086, 0.642], ["O", "4e", 0.2507, 0.1538, 0.9986], ["O", "4e", 0.3948, 0.7019, 0.9262], ["O", "4e", 0.4449, 0.1703, 0.8349]], "relaxed_in": "r²SCAN", "starting_structure": "a calculated one from the Materials Project"}, "values": {"mean_charges_e": {"Sr": 1.63, "U": 2.95, "O": -1.24}, "charges_of_unlike_sites_e": {"O1": -1.23, "O2": -1.23, "O3": -1.27, "O4": -1.19, "O5": -1.29}, "mean_basin_volumes_Å3": {"Sr": 17.4, "U": 14.4, "O": 16.2}}, "ground_state": {"method": "r²SCAN", "program": "our DFT code", "energy_above_hull_meV_per_atom": 0, "magnetic_order": "none"}, "run_times": {"this_property": ["Our DFT code, r²SCAN single point with Bader charges (32 atoms, 80 k-points): 44 s on 16 vCPUs (AMD EPYC)."]}}